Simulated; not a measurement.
{"series": "CCHCHCHC(C)CHC*, on the clean faces of conductors", "what_changes": "the face", "about": "These values are gathered from the members' own records, and the series may have further members that aren't given here. A pair of members is compared in the methods that have both. The methods disagree on it if two put it in opposite orders, each by more than any stated margin, and it's otherwise too close to tell if one is within that margin. Signs are counted likewise. A percentage is null where the mean size is within the margin. Agreement between methods doesn't show that they're right.", "quantities": [{"quantity": "the energy of 8 CH4(g) → CCHCHCHC(C)CHC* + 14 H2(g), in eV", "methods_and_checks": ["Plane-wave PAW DFT. rev-vdW-DF2 made the structures and vibrations, from starts that learned potentials proposed, and r²SCAN+rVV10, optB88-vdW and RPBE are single points on those structures. optB88-vdW is close kin to rev-vdW-DF2, so their agreement shows little, and RPBE has no dispersion, so it binds large fragments too weakly. A star marks what is adsorbed. Each fragment is alone in its cell on a clean face, where a film that grows is crowded and rough. Energies are electronic, with no zero-point energy unless they say so. Against 9 binding energies of H, O and small molecules on Ru, Rh and Ir, derived from measurements, the mean absolute error was 0.33 eV (29% of the mean size) in rev-vdW-DF2, 0.49 (43%) in r²SCAN+rVV10, 0.33 (29%) in optB88-vdW and 0.29 (25%) in RPBE. In rev-vdW-DF2, all of them were too strong. RPBE's error is mostly that of NH₃ and two alkanes, which it binds too weakly or not at all. In rev-vdW-DF2, 7 differences between them of over 0.2 eV (0.61 on average) were 25% off, and 100% had the right sign. So rev-vdW-DF2 missed our pass mark (0.2 eV and 25%, with differences under 50% off and 85% right in sign). Trends between faces are barely tested. No measured case had a halogen, a precursor or a large ligand, or was on Mo or a compound."], "members": [{"member": "Ru(0001)", "rev-vdW-DF2": 7.35, "r²SCAN+rVV10": 8.31, "optB88-vdW": 7.54, "RPBE": 10.05}, {"member": "Ru(10-11)", "rev-vdW-DF2": 6.57, "r²SCAN+rVV10": 7.41, "optB88-vdW": 6.98, "RPBE": 9.57}], "agreement": {"margin": 0.05, "all methods but RPBE": {"on_each_member's_sign": {"agree": 2, "disagree": 0}, "on_each_pair's_order": {"agree": 1, "disagree": 0}}, "all methods": {"on_each_member's_sign": {"agree": 2, "disagree": 0}, "on_each_pair's_order": {"agree": 1, "disagree": 0}}, "r²SCAN+rVV10 against rev-vdW-DF2": {"on_each_member's_sign": {"agree": 2, "disagree": 0}, "on_each_pair's_order": {"agree": 1, "disagree": 0}, "mean_difference": 0.9, "mean_absolute_difference_as_percent_of_the_mean_size": 12.9, "mean_absolute_difference_in_changes_between_members_as_percent_of_their_mean_size": 15.4}, "optB88-vdW against rev-vdW-DF2": {"on_each_member's_sign": {"agree": 2, "disagree": 0}, "on_each_pair's_order": {"agree": 1, "disagree": 0}, "mean_difference": 0.3, "mean_absolute_difference_as_percent_of_the_mean_size": 4.3, "mean_absolute_difference_in_changes_between_members_as_percent_of_their_mean_size": 28.2}, "RPBE against rev-vdW-DF2": {"on_each_member's_sign": {"agree": 2, "disagree": 0}, "on_each_pair's_order": {"agree": 1, "disagree": 0}, "mean_difference": 2.85, "mean_absolute_difference_as_percent_of_the_mean_size": 40.9, "mean_absolute_difference_in_changes_between_members_as_percent_of_their_mean_size": 38.5}}}]}